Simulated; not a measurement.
{"formula": "Ca2NbN3", "space_group": "C2/c", "property": "spin–orbit splittings at the band edges", "method": {"name": "r²SCAN with spin–orbit coupling", "program": "dft", "known_error": "In our tests on 11 semiconductors with no atom heavier than tellurium, r²SCAN's split-off energies were typically 5% under the measured ones (in Carrier and Wei, arXiv:cond-mat/0403409), while its gaps are usually too narrow, and its spin splittings have had only one test against measurement (Sakano et al., arXiv:1205.3005)."}, "notes": ["The bands, and so the gap, were made self-consistent with spin–orbit coupling, with no atom moved.", "The crystal has an inversion, which with time reversal keeps every level twofold, so no band's spins are split.", "Coordinates of k are in the reciprocal axes of the conventional cell.", "The remaining notes are on the crystal's structure and ground state.", "The gap in r²SCAN is typically 20 to 30% too narrow, by our tests."], "caution": "The crystal's structure or ground state is in some doubt; see the notes after the results.", "values": {"r²SCAN_gap_without_the_coupling_eV": 1.24, "r²SCAN_gap_with_the_coupling_eV": 1.24, "valence_top_at": "Γ", "conduction_bottom_at": "zone-boundary point k = (1, 0, 0)", "valence_spin_splitting_meV": 0, "valence_spin_splitting_coefficient_α_eV_Å": 0, "conduction_spin_splitting_meV": 0, "conduction_spin_splitting_coefficient_α_eV_Å": 0}, "structure": {"cell": {"a": 10.573, "b": 5.133, "c": 6.346, "beta": 107.61}, "sites": [["Ca", "8f", 0.1718, 0.0009, 0.0862], ["Nb", "4e", 0, 0.4402, 0.25], ["N", "4e", 0, 0.0802, 0.25], ["N", "8f", 0.1414, 0.4968, 0.0698]], "relaxed_in": "r²SCAN", "starting_structure": "a calculated one from the Open Quantum Materials Database"}, "ground_state": {"method": "r²SCAN", "program": "dft", "energy_above_hull_meV_per_atom": 10, "magnetic_order": "none"}, "notes_on_the_results": {"notes": ["Without the coupling, neither edge is a threefold level that lies clear of the other bands, so no split-off energy is given.", "The remaining notes are on the crystal's structure and ground state.", "The crystal lies 10 meV per atom above another structure of this formula, one from our own calculations in space group Cc."]}, "run_times": {"this_property": ["r²SCAN+SOC single point with band energies (12 atoms, 60 k-points, with a search for the band edges over many further k-points): 11 s on 16 vCPUs (AMD EPYC)."]}}